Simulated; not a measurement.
{"material": "amorphous SiO₂/largely crystalline HfO₂ with an oxide layer of 75% Ge and 25% Zr", "family": "dipole layers between amorphous silica and largely crystalline hafnia", "design": {"dopant": "Zr", "codopant": "Ge", "share": 75}, "added_cations_1e14_per_cm2": {"Ge": 5.44, "Zr": 1.81}, "method": "Learned potentials made this structure. NEP89 quenched the two films, and PET-MAD relaxed them, and then, with every mass set to 25 u, melted the middle of the stack at 5000 K, held it at 3200 K for 4.5 ps, cooled it to 1400 K in 9 ps and then to 100 K, and relaxed it. r²SCAN at 500 eV (PAW, Γ point, dipole correction) then relaxed it for up to 12 steps, towards 0.12 eV/Å. Atoms tagged 0 stayed where the potentials put them, and those tagged 2 moved as one body. The undoped stacks' and crystalline oxides' values were calculated beforehand in the DFT code, with the same PAW files. A threshold shift is the vacuum step of a blank, which is the same stack with a layer of HfO₂, less this stack's.", "check_against_measurements": "This method missed its check: for six elements, differences between mean shifts were 0.32 V off, where 0.25 was allowed and predicting no change gives 0.44. That supports a large change's direction, and not its size. The other quantities are unchecked. No measured shift was compared for Ge. No measured shift was compared for Zr.", "limits": "There is no silicon channel, gate metal or fixed charge, and the layer was put at the interface by hand. The potentials have no explicit long-range electrostatics. PET-MAD's energies favour large dipoles more than r²SCAN's do, so it probably exaggerates differences between layers. The slab's free faces can set its gap. The melt's height is fixed by an assumed volume for each oxide, which the added thickness mostly repeats.", "note": "This is one small glass. Its step scatters from glass to glass by 0.6 to 1.2 V, depending on the layer, so only the mean of many is a prediction. A state's shares are as the DFT code divides it among the atoms, and another division would give other shares.", "zero_of_the_shifts": "The blank only adds HfO₂ to HfO₂, which should shift nothing, yet its vacuum step lies 0.26 ± 0.05 V from that of the stack with no layer, for an unknown cause. So the zero of these shifts is unsure by about that much, and those from the blank were mostly more negative than the measured ones. This layer's mean shift is negative from the blank and positive from the stack with no layer, so the calculation doesn't show which way it moves a threshold.", "threshold_shift_of_all_cells_V": {"mean": -0.076, "standard_error": 0.07, "cells": 124, "mean_from_the_stack_with_no_layer": 0.179}, "r2SCAN": {"vacuum_step_hafnia_less_silica_eV": -1.536, "slab_gap_eV": 3.137, "highest_filled_state_shares": {"Si": 0.0, "O": 0.95, "Hf": 0.0, "Ge": 0.04, "Zr": 0.0}, "lowest_empty_state_shares": {"Si": 0.06, "O": 0.57, "Hf": 0.07, "Ge": 0.26, "Zr": 0.05}, "threshold_shift_V": -0.396, "largest_force_left_eV_per_angstrom": 0.125, "dopants": {"Ge": {"effective_coordination_number": 4.14, "oxygen_bond_angstrom": 1.782, "share_of_its_oxygens_on_Si": 0.35, "share_of_its_oxygens_on_Hf": 0.48}, "Zr": {"effective_coordination_number": 5.39, "oxygen_bond_angstrom": 2.1, "share_of_its_oxygens_on_Si": 0.23, "share_of_its_oxygens_on_Hf": 0.69}}, "Si_O_Si_bridges": 42, "oxygens_on_one_Si": 12, "O_O_bonds": 0}, "structure_from_the_learned_potentials": {"cell_angstrom": [10.5, 10.5, 29.0], "elements": "Si O O O O Si Si O O O Si O Si O O Si Si O Si Si O O O O O O O Si O O Si O O O O O O O Si O Si Si O O Si O Si O O O O Si O O O O Si O O O Si O O Si O O Si O O Si Si Si O Hf Hf O O O O O O O O Hf O Hf O O O O O Hf O Hf O Hf O O O O O Hf Hf O O Hf Hf O O O O O Hf Hf O O O O Hf Hf O O O O Hf Hf O O O O Hf Hf O O Hf Hf O Hf Hf O O O Hf O Ge Ge Ge Ge O O O Ge O O Zr O O O Zr O O O O O Ge O O O", "tags": "000001011011011100101010101100101100001101100101011011011110000110100100221222121111112221212121122121112212111222111122122112111222222112212211111111111111111111111111", "positions_angstrom": [[2.89, 8.423, 5.708], [7.888, 6.806, 6.056], [8.286, 2.009, 7.035], [9.665, 8.575, 5.56], [4.387, 8.602, 5.133], [8.967, 7.342, 15.549], [6.776, 9.222, 8.59], [4.204, 3.47, 9.632], [9.201, 6.1, 12.542], [8.072, 8.752, 7.726], [1.462, 8.975, 11.104], [8.8, 8.978, 12.489], [1.938, 3.24, 6.775], [6.818, 10.247, 9.768], [0.226, 3.636, 13.03], [8.039, 6.54, 9.438], [1.843, 8.073, 8.249], [3.144, 2.26, 6.296], [8.281, 10.436, 13.119], [1.388, 6.0, 6.25], [6.274, 2.145, 10.407], [4.971, 0.527, 5.543], [2.359, 1.597, 12.738], [1.742, 9.541, 5.351], [6.637, 5.508, 13.196], [8.966, 5.626, 8.245], [7.523, 5.474, 10.586], [9.859, 4.877, 16.817], [0.643, 9.047, 7.708], [0.4, 2.81, 6.471], [0.527, 1.224, 9.995], [2.182, 4.626, 6.012], [7.04, 0.438, 12.235], [10.299, 7.025, 14.686], [7.006, 9.18, 5.298], [5.868, 2.868, 5.987], [1.496, 6.551, 7.781], [10.315, 5.756, 5.952], [6.158, 0.646, 10.95], [6.762, 7.586, 9.227], [8.16, 8.385, 6.131], [7.783, 5.123, 12.143], [2.584, 9.306, 12.225], [10.125, 0.452, 6.08], [8.85, 5.644, 6.621], [2.096, 1.654, 9.974], [0.329, 9.528, 6.17], [4.606, 0.289, 11.198], [4.987, 1.571, 8.047], [10.134, 2.222, 10.899], [2.116, 8.258, 9.811], [9.874, 1.693, 7.052], [0.54, 10.216, 10.626], [8.294, 3.6, 12.276], [2.157, 7.042, 5.273], [9.35, 1.179, 13.103], [9.599, 2.621, 12.372], [2.261, 4.051, 11.115], [0.664, 5.277, 17.707], [5.635, 9.435, 7.463], [4.702, 1.822, 6.454], [6.578, 3.609, 8.349], [3.113, 8.473, 7.325], [9.491, 7.68, 11.826], [9.143, 7.435, 10.276], [1.97, 3.516, 8.36], [2.614, 3.217, 9.806], [10.328, 1.296, 8.537], [8.047, 4.34, 6.157], [5.498, 2.707, 9.118], [7.188, 3.207, 6.879], [5.518, 9.542, 5.849], [3.492, 1.954, 22.04], [10.491, 0.484, 23.433], [3.472, 4.45, 16.472], [6.987, 1.953, 22.044], [5.236, 4.441, 23.809], [5.242, 6.882, 23.86], [2.422, 9.047, 15.244], [5.243, 9.69, 23.806], [0.087, 8.028, 18.342], [3.867, 5.667, 18.314], [6.872, 8.596, 18.15], [3.549, 9.723, 19.72], [7.318, 2.855, 14.982], [10.469, 4.513, 19.729], [10.488, 4.482, 21.852], [10.486, 7.205, 22.047], [10.496, 9.733, 21.848], [4.819, 2.825, 16.241], [1.744, 9.688, 23.803], [5.229, 7.402, 18.248], [3.489, 4.482, 21.854], [3.279, 4.321, 19.779], [10.489, 1.956, 22.046], [7.149, 4.365, 19.708], [1.786, 0.349, 18.99], [3.489, 7.203, 22.05], [8.737, 4.441, 23.808], [8.958, 5.826, 19.769], [6.994, 7.201, 22.041], [2.613, 7.262, 14.44], [8.487, 7.449, 18.606], [10.022, 4.444, 15.291], [1.743, 1.629, 23.856], [3.492, 0.483, 23.431], [5.602, 1.528, 17.585], [8.735, 6.886, 23.867], [7.558, 7.38, 14.713], [7.408, 0.632, 17.162], [8.857, 3.222, 20.209], [3.495, 9.728, 21.849], [6.99, 5.735, 23.436], [8.738, 3.071, 22.335], [4.559, 0.794, 19.055], [5.579, 7.631, 16.155], [2.854, 3.149, 18.016], [9.42, 0.615, 19.315], [6.988, 0.486, 23.435], [8.739, 8.321, 22.332], [6.682, 6.065, 18.726], [1.737, 4.438, 23.808], [8.743, 9.694, 23.8], [5.202, 3.745, 20.166], [8.797, 1.867, 18.039], [1.739, 8.319, 22.332], [8.882, 8.534, 20.201], [1.831, 8.548, 20.2], [0.58, 7.885, 11.924], [5.237, 1.634, 23.862], [5.238, 3.073, 22.334], [5.242, 8.319, 22.333], [1.733, 6.88, 23.862], [6.99, 9.731, 21.851], [10.485, 5.734, 23.438], [6.932, 9.342, 16.164], [1.608, 3.233, 20.228], [1.74, 3.071, 22.332], [3.486, 5.733, 23.439], [4.603, 3.336, 13.411], [8.737, 1.634, 23.862], [6.99, 4.479, 21.853], [0.058, 9.612, 19.759], [4.344, 0.145, 14.019], [0.038, 5.303, 13.836], [5.91, 6.547, 14.613], [3.55, 10.314, 15.555], [5.772, 3.388, 14.726], [2.373, 3.816, 15.069], [1.678, 5.74, 13.398], [9.113, 3.942, 17.881], [3.471, 0.301, 12.521], [2.664, 1.07, 16.339], [6.918, 2.766, 18.467], [2.624, 3.542, 13.063], [0.217, 2.039, 17.329], [1.751, 5.788, 19.888], [2.608, 6.387, 16.183], [1.853, 7.057, 18.323], [3.384, 8.424, 18.08], [7.706, 10.134, 14.557], [5.314, 5.074, 15.46], [4.445, 7.122, 13.799], [4.976, 8.31, 20.093], [1.83, 1.634, 17.767], [5.066, 10.291, 16.47], [8.858, 6.195, 16.753], [8.86, 8.613, 16.53]]}, "structure_after_r2SCAN": {"cell_angstrom": [10.5, 10.5, 29.0], "elements": "Si O O O O Si Si O O O Si O Si O O Si Si O Si Si O O O O O O O Si O O Si O O O O O O O Si O Si Si O O Si O Si O O O O Si O O O O Si O O O Si O O Si O O Si O O Si Si Si O Hf Hf O O O O O O O O Hf O Hf O O O O O Hf O Hf O Hf O O O O O Hf Hf O O Hf Hf O O O O O Hf Hf O O O O Hf Hf O O O O Hf Hf O O O O Hf Hf O O Hf Hf O Hf Hf O O O Hf O Ge Ge Ge Ge O O O Ge O O Zr O O O Zr O O O O O Ge O O O", "tags": "000001011011011100101010101100101100001101100101011011011110000110100100221222121111112221212121122121112212111222111122122112111222222112212211111111111111111111111111", "positions_angstrom": [[2.89, 8.423, 5.708], [7.888, 6.806, 6.056], [8.286, 2.009, 7.035], [9.665, 8.575, 5.56], [4.387, 8.602, 5.133], [9.154, 7.223, 15.552], [6.776, 9.222, 8.59], [4.206, 3.462, 9.626], [9.253, 6.042, 12.514], [8.072, 8.752, 7.726], [1.49, 8.929, 11.11], [8.834, 8.921, 12.509], [1.938, 3.24, 6.775], [6.773, 10.228, 9.778], [0.258, 3.551, 13.0], [8.04, 6.535, 9.432], [1.843, 8.073, 8.249], [3.144, 2.26, 6.296], [8.286, 10.372, 13.14], [1.388, 6.0, 6.25], [6.261, 2.122, 10.412], [4.971, 0.527, 5.543], [2.301, 1.54, 12.714], [1.742, 9.541, 5.351], [6.703, 5.435, 13.167], [8.966, 5.626, 8.245], [7.535, 5.457, 10.569], [9.927, 4.649, 16.793], [0.643, 9.047, 7.708], [0.4, 2.81, 6.471], [0.546, 1.17, 9.983], [2.182, 4.626, 6.012], [7.085, 0.404, 12.223], [10.462, 6.873, 14.658], [7.006, 9.18, 5.298], [5.868, 2.868, 5.987], [1.496, 6.551, 7.781], [10.315, 5.756, 5.952], [6.152, 0.63, 10.978], [6.767, 7.581, 9.221], [8.16, 8.385, 6.131], [7.841, 5.068, 12.104], [2.602, 9.266, 12.234], [10.125, 0.452, 6.08], [8.85, 5.644, 6.621], [2.109, 1.62, 9.941], [0.329, 9.528, 6.17], [4.614, 0.286, 11.298], [4.987, 1.571, 8.047], [10.146, 2.131, 10.908], [2.143, 8.227, 9.809], [9.874, 1.693, 7.052], [0.567, 10.16, 10.606], [8.347, 3.546, 12.199], [2.157, 7.042, 5.273], [9.372, 1.105, 13.134], [9.615, 2.536, 12.373], [2.273, 3.992, 11.126], [0.751, 4.945, 17.709], [5.635, 9.435, 7.463], [4.702, 1.822, 6.454], [6.578, 3.609, 8.349], [3.113, 8.473, 7.325], [9.52, 7.634, 11.82], [9.142, 7.426, 10.273], [1.97, 3.516, 8.36], [2.62, 3.186, 9.797], [10.328, 1.296, 8.537], [8.047, 4.34, 6.157], [5.502, 2.7, 9.12], [7.188, 3.207, 6.879], [5.518, 9.542, 5.849], [3.783, 1.524, 22.072], [10.783, 0.053, 23.465], [3.679, 4.167, 16.477], [7.279, 1.523, 22.077], [5.528, 4.011, 23.842], [5.534, 6.452, 23.893], [2.544, 8.841, 15.328], [5.535, 9.26, 23.838], [0.292, 7.682, 18.355], [4.129, 5.367, 18.329], [7.171, 8.216, 18.141], [3.793, 9.334, 19.774], [7.429, 2.651, 14.711], [10.808, 3.971, 19.627], [10.78, 4.051, 21.885], [10.777, 6.775, 22.08], [10.788, 9.302, 21.881], [4.999, 2.53, 16.174], [2.035, 9.258, 23.836], [5.476, 7.078, 18.261], [3.78, 4.052, 21.886], [3.606, 4.027, 19.826], [10.781, 1.526, 22.079], [7.426, 4.032, 19.755], [2.012, 0.017, 19.239], [3.781, 6.772, 22.082], [9.029, 4.011, 23.841], [9.241, 5.324, 19.759], [7.285, 6.771, 22.074], [2.717, 7.058, 14.551], [8.712, 7.021, 18.726], [10.115, 4.311, 15.25], [2.035, 1.199, 23.888], [3.784, 0.053, 23.463], [5.72, 1.268, 17.612], [9.027, 6.455, 23.9], [7.709, 7.174, 14.785], [7.53, 0.403, 17.214], [9.117, 2.742, 20.139], [3.787, 9.297, 21.882], [7.281, 5.305, 23.469], [9.029, 2.641, 22.367], [4.722, 0.443, 19.074], [5.732, 7.389, 16.194], [3.277, 2.835, 18.108], [9.638, 0.083, 19.134], [7.28, 0.055, 23.468], [9.031, 7.891, 22.365], [6.914, 5.734, 18.82], [2.029, 4.007, 23.841], [9.035, 9.264, 23.833], [5.486, 3.439, 20.231], [8.921, 1.606, 18.219], [2.03, 7.888, 22.365], [9.155, 8.102, 20.284], [2.092, 8.101, 20.218], [0.609, 7.819, 11.906], [5.529, 1.204, 23.895], [5.53, 2.643, 22.367], [5.534, 7.889, 22.366], [2.025, 6.45, 23.894], [7.282, 9.301, 21.884], [10.776, 5.303, 23.47], [7.12, 9.122, 16.207], [1.994, 2.81, 20.264], [2.032, 2.641, 22.365], [3.778, 5.303, 23.472], [4.647, 3.186, 13.34], [9.029, 1.204, 23.894], [7.282, 4.049, 21.886], [0.311, 9.208, 19.79], [4.246, 0.175, 14.133], [0.114, 5.196, 13.803], [6.034, 6.352, 14.643], [3.581, 10.176, 15.683], [5.86, 3.143, 14.617], [2.516, 3.603, 15.111], [1.794, 5.573, 13.43], [9.038, 3.641, 17.652], [3.446, 0.263, 12.592], [2.572, 0.767, 16.605], [7.057, 2.399, 18.608], [2.673, 3.459, 13.057], [0.525, 2.215, 18.127], [1.967, 5.351, 19.85], [2.756, 6.124, 16.265], [2.065, 6.705, 18.351], [3.616, 8.092, 18.13], [7.647, 10.0, 14.541], [5.448, 4.828, 15.44], [4.53, 6.931, 13.891], [5.259, 7.95, 20.12], [2.094, 1.43, 18.174], [5.168, 10.07, 16.48], [9.073, 6.078, 16.777], [9.122, 8.576, 16.378]]}, "run_times": ["melt and quench of 2 cells with the learned potential PET-MAD, 64 runs (168 atoms): 2,061 to 5,232 s each on 4 vCPUs (AMD EPYC, Intel Xeon).", "r²SCAN relaxation, 128 runs (168 atoms): 105 to 713 s each on 16 vCPUs (AMD EPYC, Intel Xeon).", "HSE06 single point, 3 runs (168 atoms): 410 to 518 s each on 16 vCPUs (AMD EPYC)."]}